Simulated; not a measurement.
{"formula": "CsAlH4", "space_group": "Pnma", "property": "infrared spectrum", "method": {"name": "r²SCAN, from the harmonic vibrations at Γ and the Born charges", "program": "dft", "known_error": "In our tests of r²SCAN on 200 measured infrared and Raman lines of 41 crystals, half of the frequencies were within 1.6% and nine in ten within 7%, soft ones worst, but no intensity was compared with a measurement."}, "notes": ["By symmetry, the optical modes are 11Ag + 7B1g + 11B2g + 7B3g, seen in Raman spectra alone; 10B1u + 6B2u + 10B3u, seen in infrared spectra alone; and 7Au, seen in neither.", "Only a few kinds of bond are examined in naming a mode's motion, so it may also stretch others.", "The lines are at their harmonic, transverse frequencies. Stability away from Γ wasn't calculated. Intensities are areas, averaged over directions and for a mole of the formula as it's written. A relative one has the largest as 100, and is null where symmetry forbids the line. Brackets give the direction of the field that is absorbed. Only the main shares of the kinetic energy are given.", "The remaining notes are on the crystal's structure and ground state.", "The gap in r²SCAN is typically 20 to 30% too narrow, by our tests."], "caution": "Some of these results are doubtful; see the notes after them.", "values": {"infrared_active_lines": 26, "strongest_line_cm-1": 719, "its_intensity_km_per_mol": 932, "total_intensity_km_per_mol": 5215, "highest_polar_longitudinal_frequency_cm-1": 1807, "lines": [{"frequency_cm-1": 34, "symmetry": "Ag", "relative_intensity": null, "raman_active": true, "kinetic_energy": "Cs 81%, Al 17%"}, {"frequency_cm-1": 35, "symmetry": "B1g", "relative_intensity": null, "raman_active": true, "kinetic_energy": "Cs 90%"}, {"frequency_cm-1": 37, "symmetry": "Ag", "relative_intensity": null, "raman_active": true, "kinetic_energy": "Cs 94%"}, {"frequency_cm-1": 39, "symmetry": "Au", "relative_intensity": null, "raman_active": false, "kinetic_energy": "Cs 94%"}, {"frequency_cm-1": 39, "symmetry": "B3g", "relative_intensity": null, "raman_active": true, "kinetic_energy": "Cs 96%"}, {"frequency_cm-1": 44, "symmetry": "B2g", "relative_intensity": null, "raman_active": true, "kinetic_energy": "Cs 88%"}, {"frequency_cm-1": 48, "symmetry": "B3u (∥ a)", "relative_intensity": 0, "raman_active": false, "kinetic_energy": "Cs 95%"}, {"frequency_cm-1": 57, "symmetry": "B1u (∥ c)", "relative_intensity": 0, "raman_active": false, "kinetic_energy": "Cs 97%"}, {"frequency_cm-1": 69, "symmetry": "B2g", "relative_intensity": null, "raman_active": true, "kinetic_energy": "Cs 100%"}, {"frequency_cm-1": 84, "symmetry": "B3u (∥ a)", "relative_intensity": 2, "raman_active": false, "kinetic_energy": "Al 70%, H 22%", "motion": "shifts AlH₄ groups"}, {"frequency_cm-1": 89, "symmetry": "B2u (∥ b)", "relative_intensity": 7, "raman_active": false, "kinetic_energy": "Al 66%, Cs 18%, H 16%", "motion": "shifts AlH₄ groups"}, {"frequency_cm-1": 90, "symmetry": "Au", "relative_intensity": null, "raman_active": false, "kinetic_energy": "Al 78%, H 16%", "motion": "shifts AlH₄ groups"}, {"frequency_cm-1": 90, "symmetry": "B1u (∥ c)", "relative_intensity": 4, "raman_active": false, "kinetic_energy": "Al 69%, H 16%", "motion": "shifts AlH₄ groups"}, {"frequency_cm-1": 92, "symmetry": "Ag", "relative_intensity": null, "raman_active": true, "kinetic_energy": "Al 61%, H 20%, Cs 20%", "motion": "shifts AlH₄ groups"}, {"frequency_cm-1": 102, "symmetry": "B3g", "relative_intensity": null, "raman_active": true, "kinetic_energy": "Al 82%", "motion": "shifts AlH₄ groups"}, {"frequency_cm-1": 102, "symmetry": "B2g", "relative_intensity": null, "raman_active": true, "kinetic_energy": "Al 84%, H 15%", "motion": "shifts AlH₄ groups"}, {"frequency_cm-1": 105, "symmetry": "B1g", "relative_intensity": null, "raman_active": true, "kinetic_energy": "Al 77%", "motion": "shifts AlH₄ groups"}, {"frequency_cm-1": 117, "symmetry": "B3u (∥ a)", "relative_intensity": 3, "raman_active": false, "kinetic_energy": "Al 75%", "motion": "shifts AlH₄ groups"}, {"frequency_cm-1": 118, "symmetry": "B1u (∥ c)", "relative_intensity": 2, "raman_active": false, "kinetic_energy": "Al 83%", "motion": "shifts AlH₄ groups"}, {"frequency_cm-1": 120, "symmetry": "B2g", "relative_intensity": null, "raman_active": true, "kinetic_energy": "Al 79%", "motion": "shifts AlH₄ groups"}, {"frequency_cm-1": 123, "symmetry": "Ag", "relative_intensity": null, "raman_active": true, "kinetic_energy": "Al 85%", "motion": "shifts AlH₄ groups"}, {"frequency_cm-1": 249, "symmetry": "B3u (∥ a)", "relative_intensity": 0, "raman_active": false, "kinetic_energy": "H 88%", "motion": "turns AlH₄ groups"}, {"frequency_cm-1": 253, "symmetry": "Ag", "relative_intensity": null, "raman_active": true, "kinetic_energy": "H 88%", "motion": "turns AlH₄ groups"}, {"frequency_cm-1": 258, "symmetry": "B3g", "relative_intensity": null, "raman_active": true, "kinetic_energy": "H 97%", "motion": "turns AlH₄ groups"}, {"frequency_cm-1": 261, "symmetry": "Au", "relative_intensity": null, "raman_active": false, "kinetic_energy": "H 95%", "motion": "turns AlH₄ groups"}, {"frequency_cm-1": 263, "symmetry": "B1g", "relative_intensity": null, "raman_active": true, "kinetic_energy": "H 98%", "motion": "turns AlH₄ groups"}, {"frequency_cm-1": 264, "symmetry": "B2u (∥ b)", "relative_intensity": 0, "raman_active": false, "kinetic_energy": "H 95%", "motion": "turns AlH₄ groups"}, {"frequency_cm-1": 293, "symmetry": "B1u (∥ c)", "relative_intensity": 0, "raman_active": false, "kinetic_energy": "H 92%", "motion": "turns AlH₄ groups"}, {"frequency_cm-1": 294, "symmetry": "B2g", "relative_intensity": null, "raman_active": true, "kinetic_energy": "H 95%", "motion": "turns AlH₄ groups"}, {"frequency_cm-1": 300, "symmetry": "B3g", "relative_intensity": null, "raman_active": true, "kinetic_energy": "H 100%", "motion": "turns AlH₄ groups"}, {"frequency_cm-1": 308, "symmetry": "Au", "relative_intensity": null, "raman_active": false, "kinetic_energy": "H 100%", "motion": "turns AlH₄ groups"}, {"frequency_cm-1": 310, "symmetry": "B1g", "relative_intensity": null, "raman_active": true, "kinetic_energy": "H 100%", "motion": "turns AlH₄ groups"}, {"frequency_cm-1": 325, "symmetry": "B2u (∥ b)", "relative_intensity": 0, "raman_active": false, "kinetic_energy": "H 100%", "motion": "turns AlH₄ groups"}, {"frequency_cm-1": 719, "symmetry": "B2u (∥ b)", "relative_intensity": 100, "raman_active": false, "kinetic_energy": "H 91%", "motion": "bends AlH₄ groups"}, {"frequency_cm-1": 723, "symmetry": "Au", "relative_intensity": null, "raman_active": false, "kinetic_energy": "H 91%", "motion": "bends AlH₄ groups"}, {"frequency_cm-1": 731, "symmetry": "B1u (∥ c)", "relative_intensity": 75, "raman_active": false, "kinetic_energy": "H 93%", "motion": "bends AlH₄ groups"}, {"frequency_cm-1": 752, "symmetry": "B3u (∥ a)", "relative_intensity": 0, "raman_active": false, "kinetic_energy": "H 93%", "motion": "bends AlH₄ groups"}, {"frequency_cm-1": 752, "symmetry": "B2g", "relative_intensity": null, "raman_active": true, "kinetic_energy": "H 98%", "motion": "bends AlH₄ groups"}, {"frequency_cm-1": 757, "symmetry": "Ag", "relative_intensity": null, "raman_active": true, "kinetic_energy": "H 96%", "motion": "bends AlH₄ groups"}, {"frequency_cm-1": 768, "symmetry": "B3g", "relative_intensity": null, "raman_active": true, "kinetic_energy": "H 92%", "motion": "bends AlH₄ groups"}, {"frequency_cm-1": 771, "symmetry": "B1g", "relative_intensity": null, "raman_active": true, "kinetic_energy": "H 92%", "motion": "bends AlH₄ groups"}, {"frequency_cm-1": 781, "symmetry": "B3u (∥ a)", "relative_intensity": 95, "raman_active": false, "kinetic_energy": "H 92%", "motion": "bends AlH₄ groups"}, {"frequency_cm-1": 785, "symmetry": "B3g", "relative_intensity": null, "raman_active": true, "kinetic_energy": "H 100%", "motion": "bends AlH₄ groups"}, {"frequency_cm-1": 787, "symmetry": "B1g", "relative_intensity": null, "raman_active": true, "kinetic_energy": "H 100%", "motion": "bends AlH₄ groups"}, {"frequency_cm-1": 789, "symmetry": "B1u (∥ c)", "relative_intensity": 21, "raman_active": false, "kinetic_energy": "H 98%", "motion": "bends AlH₄ groups"}, {"frequency_cm-1": 791, "symmetry": "Ag", "relative_intensity": null, "raman_active": true, "kinetic_energy": "H 95%", "motion": "bends AlH₄ groups"}, {"frequency_cm-1": 792, "symmetry": "B2u (∥ b)", "relative_intensity": 2, "raman_active": false, "kinetic_energy": "H 100%", "motion": "bends AlH₄ groups"}, {"frequency_cm-1": 795, "symmetry": "Au", "relative_intensity": null, "raman_active": false, "kinetic_energy": "H 100%", "motion": "bends AlH₄ groups"}, {"frequency_cm-1": 801, "symmetry": "B3u (∥ a)", "relative_intensity": 4, "raman_active": false, "kinetic_energy": "H 99%", "motion": "bends AlH₄ groups"}, {"frequency_cm-1": 805, "symmetry": "Ag", "relative_intensity": null, "raman_active": true, "kinetic_energy": "H 94%", "motion": "bends AlH₄ groups"}, {"frequency_cm-1": 820, "symmetry": "B2g", "relative_intensity": null, "raman_active": true, "kinetic_energy": "H 95%", "motion": "bends AlH₄ groups"}, {"frequency_cm-1": 839, "symmetry": "B2g", "relative_intensity": null, "raman_active": true, "kinetic_energy": "H 94%", "motion": "bends AlH₄ groups"}, {"frequency_cm-1": 870, "symmetry": "B1u (∥ c)", "relative_intensity": 0, "raman_active": false, "kinetic_energy": "H 94%", "motion": "bends AlH₄ groups"}, {"frequency_cm-1": 1706, "symmetry": "B2u (∥ b)", "relative_intensity": 82, "raman_active": false, "kinetic_energy": "H 96%", "motion": "stretches Al–H antisymmetrically"}, {"frequency_cm-1": 1707, "symmetry": "Au", "relative_intensity": null, "raman_active": false, "kinetic_energy": "H 96%", "motion": "stretches Al–H antisymmetrically"}, {"frequency_cm-1": 1712, "symmetry": "B1g", "relative_intensity": null, "raman_active": true, "kinetic_energy": "H 96%", "motion": "stretches Al–H antisymmetrically"}, {"frequency_cm-1": 1715, "symmetry": "B3g", "relative_intensity": null, "raman_active": true, "kinetic_energy": "H 96%", "motion": "stretches Al–H antisymmetrically"}, {"frequency_cm-1": 1718, "symmetry": "B1u (∥ c)", "relative_intensity": 80, "raman_active": false, "kinetic_energy": "H 96%", "motion": "stretches Al–H antisymmetrically"}, {"frequency_cm-1": 1724, "symmetry": "Ag", "relative_intensity": null, "raman_active": true, "kinetic_energy": "H 96%", "motion": "stretches Al–H antisymmetrically"}, {"frequency_cm-1": 1731, "symmetry": "B3u (∥ a)", "relative_intensity": 0, "raman_active": false, "kinetic_energy": "H 96%", "motion": "stretches Al–H antisymmetrically"}, {"frequency_cm-1": 1741, "symmetry": "B2g", "relative_intensity": null, "raman_active": true, "kinetic_energy": "H 96%", "motion": "stretches Al–H antisymmetrically"}, {"frequency_cm-1": 1744, "symmetry": "Ag", "relative_intensity": null, "raman_active": true, "kinetic_energy": "H 96%", "motion": "stretches Al–H antisymmetrically"}, {"frequency_cm-1": 1746, "symmetry": "B3u (∥ a)", "relative_intensity": 78, "raman_active": false, "kinetic_energy": "H 96%", "motion": "stretches Al–H antisymmetrically"}, {"frequency_cm-1": 1747, "symmetry": "B2g", "relative_intensity": null, "raman_active": true, "kinetic_energy": "H 96%", "motion": "stretches Al–H antisymmetrically"}, {"frequency_cm-1": 1770, "symmetry": "B1u (∥ c)", "relative_intensity": 0, "raman_active": false, "kinetic_energy": "H 96%", "motion": "stretches Al–H antisymmetrically"}, {"frequency_cm-1": 1799, "symmetry": "Ag", "relative_intensity": null, "raman_active": true, "kinetic_energy": "H 100%", "motion": "stretches Al–H symmetrically"}, {"frequency_cm-1": 1802, "symmetry": "B3u (∥ a)", "relative_intensity": 2, "raman_active": false, "kinetic_energy": "H 100%", "motion": "stretches Al–H symmetrically"}, {"frequency_cm-1": 1803, "symmetry": "B2g", "relative_intensity": null, "raman_active": true, "kinetic_energy": "H 100%", "motion": "stretches Al–H symmetrically"}, {"frequency_cm-1": 1806, "symmetry": "B1u (∥ c)", "relative_intensity": 2, "raman_active": false, "kinetic_energy": "H 100%", "motion": "stretches Al–H symmetrically"}]}, "structure": {"cell": {"a": 9.949, "b": 6.029, "c": 7.882}, "sites": [["Cs", "4c", 0.1809, 0.25, 0.1621], ["Al", "4c", 0.065, 0.25, 0.6847], ["H", "4c", 0.1902, 0.25, 0.5521], ["H", "4c", 0.4194, 0.25, 0.9088], ["H", "8d", 0.0785, 0.0324, 0.8064]], "relaxed_in": "r²SCAN", "starting_structure": "a calculated one from the Materials Cloud three-dimensional crystals database, as copied in the data set Massive Atomic Diversity"}, "ground_state": {"method": "r²SCAN", "program": "dft", "energy_above_hull_meV_per_atom": 0, "magnetic_order": "none"}, "notes_on_the_results": {"notes": ["The second strongest line, at 781 cm⁻¹, is 95% as strong as the strongest, so a small error could make them change places.", "The Born charges, as means over directions and each element's atoms, are 1.20 for Cs, 1.38 for Al and −0.65 for H."]}, "run_times": {"this_property": ["r²SCAN DFPT Γ-point phonons, permittivity and Born charges with their ground state (24 atoms, 24 k-points, further k-points of its own for the field's response): 25 s on 16 vCPUs (AMD EPYC)."]}}